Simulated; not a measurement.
{"formula": "KGaSnSe4", "space_group": "I222", "property": "relaxed structure and ground state", "method": {"name": "MS2", "program": "VASP 6.6.1", "in_general": "The crystal is relaxed with density functional theory in VASP, a plane-wave PAW code, using MS2, a meta-GGA functional, with spin. DFT starts from a learned potential's guess (PET-MAD or PET-OMat) where that lies near the starting structure, and from the starting structure too where the guess goes far. A few collinear magnetic orders are tried wherever a moment survives, and the relaxation keeps the starting symmetry unless such an order lowers it. All this is at 0 K, for perfectly ordered crystals, without zero-point energy, spin–orbit coupling, a Hubbard U or long-range dispersion forces. VASP gives the energies, forces and stresses, and our own optimiser moves the atoms and the cell, with the stress corrected for the finite cutoff. In our tests, runs on one structure settled in states up to 0.17 eV per atom apart, and volumes were up to 8% too small.", "caveats": ["The real crystal is tetragonal, of the TlSe type, with Ga and Sn mixed on one site and half its K sites empty. This is an ordered model of it, in I222."]}, "values": {"volume_Å3_per_atom": 31.68, "density_g_per_cm3": 4.07, "formation_energy_eV_per_atom": -0.755, "band_gap_eV": 2.19, "least_direct_gap_eV": 2.21, "magnetic_order": "none"}, "structure": {"cell": {"a": 6.451, "b": 8.297, "c": 8.287}, "sites": [["K", "2a", 0, 0, 0], ["Ga", "2c", 0, 0, 0.5], ["Sn", "2d", 0, 0.5, 0], ["Se", "8k", 0.237, 0.1634, 0.6589]], "relaxed_in": "MS2", "starting_structure": "a guess, made by ordering the partly filled sites of an entry of the Crystallography Open Database", "before_relaxation": {"space_group": "I222", "cell": {"a": 6.403, "b": 8.186, "c": 8.186}, "sites": [["K", "2a", 0, 0, 0], ["Ga", "2c", 0, 0, 0.5], ["Sn", "2d", 0, 0.5, 0], ["Se", "8k", 0.235, 0.1625, 0.6625]]}}, "notes_on_the_results": {"notes": ["Relaxed KGaSnSe₄: space group I222, 7 atoms in the primitive cell, 31.68 Å³ per atom, 4.07 g/cm³", "Neighbours: K has 8 Se (4 at 3.49 and 4 at 3.52 Å). Ga has 4 Se at 2.43 Å [GaSe₄ tetrahedron, angles 102 to 114°]. Sn has 4 Se at 2.54 Å [SnSe₄ tetrahedron, angles 96 to 118°]. Se has 1 Ga at 2.43 Å, 1 Sn at 2.54 Å (Ga–Se–Sn 81°) and 2 K at 3.49 and 3.52 Å. The shortest Ga–Sn distance is 3.23 Å.", "Formation energy: −0.755 eV per atom, from bcc K (space group Im-3m), α-Ga (space group Cmce), white Sn (space group I4_1/amd; MS2 puts this form 43 meV per atom lower than grey Sn) and trigonal Se (space group P3_121).", "Magnetism: no moments survive from a start with parallel spins.", "Band gap (MS2): 2.19 eV, indirect, from a point near k = (0, 0.29, 0.28) to the zone-boundary point k = (0, 1, 0). The least direct gap is 2.21 eV, at the zone-boundary point k = (0, 1, 0). Here k is in the reciprocal axes of the conventional cell."]}, "run_times": {"this_calculation": ["The learned potential PET-MAD, first guess at the structure, which DFT may not use (7 atoms): 12 s on 4 vCPUs (AMD EPYC).", "VASP, MS2 single point, 2 runs (7 atoms): 3.7 min (3×3×3 k-mesh, spin-polarised, light settings) and 5.3 min (96 k-points) on 4 vCPUs (AMD EPYC).", "The learned potential PET-OMat, finite-difference Hessian to precondition DFT's relaxation (7 atoms): 11 s on 4 vCPUs (AMD EPYC).", "VASP, MS2 relaxation (7 atoms, 3×3×3 k-mesh, 3 steps): 4.5 min on 16 vCPUs (AMD EPYC).", "VASP, MS2 single point with band energies (7 atoms, 45 k-points, bands at 75 k-points): 4.9 min on 16 vCPUs (AMD EPYC).", "Together these used 3.1 vCPU-hours."]}}